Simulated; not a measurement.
{"formula": "Hf2Rh5Ge", "space_group": "Pbam", "property": "optical response and colour of a metal", "method": {"name": "r²SCAN", "program": "dft", "known_error": "In our tests on 21 metals, its reflectance near 633 nm missed the measured one by 4 percentage points in the median, but by 19 to 28 in copper, TiN and AuAl₂, and in an earlier test by 38 in VN."}, "notes": ["The spectrum is that of independent particles, without local fields or spin–orbit coupling. The free electrons' damping isn't calculated, but taken as 0.1 eV. The transitions between bands are smeared by 0.1 eV, and their lifetimes, which would smooth peaks and dips, are left out.", "A reflectance is a flat surface's at normal incidence, and the colour is that of its mirror reflection in daylight. They and ε are means over polarisations. The film is free-standing and has that mean ε, and the sunlight is AM1.5G. The sphere is far smaller than the wavelength, and a value for a range is a mean over photon energy.", "The lowest plasmon is taken as the first energy at which ε₁ rises through zero with an ε₂ under 2, or under 5 if that zero is sharp. The strongest peak of energy loss can lie far higher. Over 8 eV ε₁ often grazes zero, so the plasmon can be many eV wide, and another zero could have counted. Its energy hasn't been tested against measurement."], "structure": {"cell": {"a": 5.524, "b": 10.843, "c": 4.028}, "sites": [["Hf", "4g", 0.1818, 0.1403, 0], ["Rh", "2b", 0, 0, 0.5], ["Rh", "4g", 0.1895, 0.3927, 0], ["Rh", "4h", 0.0642, 0.7442, 0.5], ["Ge", "2d", 0, 0.5, 0.5]], "relaxed_in": "r²SCAN", "starting_structure": "a calculated one from the Alexandria database"}, "values": {"unscreened_plasma_energy_of_free_electrons_eV": 2.66, "least_unscreened_plasma_energy_over_polarisations_eV": 2.07, "polarisation_of_plasmon_and_onset": "along a", "lowest_plasmon_eV": 14.13, "interband_onset_eV": null, "reflectance_percent": {"450 nm": 53, "550 nm": 54, "633 nm": 53, "650 nm": 53}, "permittivity_at_633_nm": {"ε1": 15, "ε2": 26}, "interband_ε2": {"0.5 eV": 41, "0.75 eV": 24, "1 eV": 27, "1.25 eV": 23, "1.5 eV": 22, "2 eV": 27, "3 eV": 20, "5 eV": 13}, "colour_CIELAB": {"L*": 78, "a*": 0, "b*": 1, "C*": 1}, "sunlight_absorbed_by_an_opaque_piece_percent": 47, "daylight_through_a_10_nm_film_percent": 17, "width_of_hyperbolic_range_eV": 0.0, "absorption_of_a_small_sphere_in_water_um2_per_um3": {"400 to 700 nm": 8.9, "700 to 1350 nm": 3.6}, "mean_interband_ε2_from_800_to_2500_nm": 26}, "ground_state": {"method": "r²SCAN", "program": "dft", "energy_above_hull_meV_per_atom": 0, "magnetic_order": "none"}, "notes_on_the_results": {"notes": ["The free electrons' plasma energy is 2.66 eV (3.2 along a, 2.1 along b and 2.6 along c). The plasmon is given for light polarised along a, where the crystal conducts best. That polarisation's ε₁ first rises through zero at 0.64 eV, but with an ε₂ of 20 that is too damped to count as a plasmon. The lowest zero that is sharp, or has little loss, is the plasmon at 14.13 eV.", "Up to 8 eV, the mean ε₂ of the transitions between bands has a local peak of 28 at 2.1 eV. For light polarised along a, the ε₂ of the transitions between bands is already over 1 at 0.3 eV, the lowest energy that is looked at, so no onset is given. A clear window, in which it stays under 1 just above the plasmon, is looked for only where the plasmon lies under 5 eV.", "At 633 nm, depending on the polarisation, it reflects 55% along a, 55% along b and 50% along c, a contrast of 5 points.", "The absorption of a small sphere of it in water has no strong, clear peak between 0.5 and 5 eV, but rises to 41 μm² per μm³ by 5 eV. The sphere's plasmon needs ε₁ near −3.5 and a small ε₂.", "From 0.3 eV, the lowest energy that is looked at, to 0.78 eV, ε₁ is negative for one polarisation and positive for another, and that is the widest of several such stretches. But to count as hyperbolic it has to be larger in size than ε₂ in both, and no such range is 0.05 eV wide. Within that stretch it comes nearest at 0.55 eV, where ε is −13 + 28i along a, 14 + 27i along b and −13 + 62i along c."]}, "run_times": {"this_property": ["r²SCAN single point with independent-particle optics (16 atoms, 240 k-points, 120-point k-mesh for the optics, 296 bands, k·p interpolation between the k-points): 5.0 min on 4 vCPUs (Intel Xeon)."]}}